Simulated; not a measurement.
{"formula": "Ca2Ag3In2", "space_group": "C2/m", "property": "Bader charges", "method": {"name": "r²SCAN, with Bader's analysis of the density", "program": "our DFT code", "known_error": "In our tests on over 100 crystals, our DFT code's and VASP's mean charges of an element differed by 0.01 e in the median, and by about 0.3 e at most, in perchlorates, where our DFT code's match a calculation with all the electrons."}, "notes": ["Sites are numbered by element in the order of the structure's list, and are given only where an element's atoms differ by 0.05 e or more.", "A Bader charge is not an oxidation state: in a salt it's usually smaller, and in an alloy it also counts how the atoms share the space.", "Our own script averages the atoms' charges, and gives any maximum of the density on a bond between two like atoms of a non-metal or metalloid to those atoms.", "Electrons between the atoms, as in an electride, count as an atom's unless the density has a maximum there."], "values": {"mean_charges_e": {"Ca": 1.39, "Ag": -0.64, "In": -0.43}, "charges_of_unlike_sites_e": {"Ag1": -0.53, "Ag2": -0.7}, "mean_basin_volumes_Å3": {"Ca": 15.5, "Ag": 25.9, "In": 29.9}}, "structure": {"cell": {"a": 11.326, "b": 4.509, "c": 7.192, "beta": 113.41}, "sites": [["Ca", "4i", 0.362, 0, 0.2382], ["Ag", "2a", 0, 0, 0], ["Ag", "4i", 0.101, 0, 0.4306], ["In", "4i", 0.3494, 0, 0.7642]], "relaxed_in": "r²SCAN", "starting_structure": "a calculated one from the Alexandria database"}, "ground_state": {"method": "r²SCAN", "program": "our DFT code", "energy_above_hull_meV_per_atom": 57, "magnetic_order": "none"}, "run_times": {"this_property": ["Our DFT code, r²SCAN single point with Bader charges (7 atoms, 525 k-points): 13 s on 16 vCPUs (AMD EPYC)."]}}